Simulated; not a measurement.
{"formula": "BaPdGe", "space_group": "P2_13", "property": "vacancy", "of": {"defect": "Pd vacancy", "charge": 0}, "method": {"name": "r²SCAN supercell, relaxed in a fixed cell", "program": "dft", "known_error": "In 25 pure metals the vacancy's energy was 0.3 eV from the measured one on average and up to 1.1 eV off; no alloy or metallic compound was checked, and of magnetic compounds only two oxides, whose O vacancies were 0.3 and 0.9 eV too high."}, "notes": ["It is in a supercell of 48 atoms that repeats every 11.8 Å.", "In the compound the chemical potential of Pd is at most its element's, and wherever it is lower, the vacancy costs less by as much."], "caution": "The crystal's structure or ground state is in some doubt; see the notes after the results.", "values": {"formation_energy_with_its_atom_put_in_its_element_eV": 2.06, "the_same_with_no_atom_moved_eV": 2.13, "element_as": "fcc Pd (space group Fm-3m, ferromagnetic in r²SCAN, unlike the real metal; the moments lower that metal by about 10 meV per Pd atom)", "change_of_net_moment_muB": 0.0}, "structure": {"cell": {"a": 6.806}, "sites": [["Ba", "4a", 0.1126, 0.1126, 0.1126], ["Pd", "4a", 0.8424, 0.8424, 0.8424], ["Ge", "4a", 0.409, 0.409, 0.409]], "relaxed_in": "r²SCAN", "starting_structure": "a calculated one, made by putting other elements into a structure from the Materials Project or the Crystallography Open Database and relaxing it with the learned potential PET-OMat"}, "ground_state": {"method": "r²SCAN", "program": "dft", "energy_above_hull_meV_per_atom": 0, "magnetic_order": "none"}, "notes_on_the_results": {"notes": ["Relaxing moves the nearest atoms: 3 Ge by 0.03 Å inwards.", "A learned potential (PET-OMat) gave DFT its first guess, and found no other low minimum by pushing the atoms around this vacancy.", "The remaining notes are on the crystal's structure and ground state.", "Learned potentials relaxed some other structures of this formula and put them higher, and DFT didn't calculate them, so one may still be lower."]}, "run_times": {"this_property": ["The learned potential PET-OMat, relaxations of a supercell with a vacancy (47 atoms, 1 defect position): 30 s on 16 vCPUs (AMD EPYC).", "r²SCAN relaxation in a fixed cell, 2 runs (3×3×3 k-mesh, 4 steps): 26 s (48 atoms) and 44 s (47 atoms) on 16 vCPUs.", "r²SCAN single point, 4 runs (47 atoms): from 30 s (3×3×3 k-mesh) to 83 s (5×5×5 k-mesh) on 16 vCPUs, summing to 4.3 min.", "r²SCAN single point, 2 runs (12 atoms): 15 s (108 k-points) and 30 s (500 k-points) on 4 vCPUs (Intel Xeon).", "Together these used 98 vCPU-minutes.", "Its runs, timed or not, include those on the perfect crystal, but not any shared ones behind its element's energy."]}}